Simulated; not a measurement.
{"formula": "NaAsS2", "space_group": "P2_1/c", "property": "relaxed structure and ground state", "method": {"name": "r²SCAN", "program": "VASP 6.6.1", "in_general": "The crystal is relaxed with density functional theory in VASP, a plane-wave PAW code, using r²SCAN, a meta-GGA functional, with spin. DFT starts from a learned potential's guess (PET-MAD or PET-OMat) where that lies near the starting structure, and from the starting structure too where the guess goes far. A few collinear magnetic orders are tried wherever a moment survives, and the relaxation keeps the starting symmetry unless such an order lowers it. All this is at 0 K, for perfectly ordered crystals, without zero-point energy, spin–orbit coupling, a Hubbard U or long-range dispersion forces. VASP gives the energies, forces and stresses, and our own optimiser moves the atoms and the cell, with the stress corrected for the finite cutoff."}, "values": {"volume_Å3_per_atom": 23.57, "density_g_per_cm3": 2.85, "formation_energy_eV_per_atom": -0.723, "cohesive_energy_eV_per_atom": 3.17, "band_gap_eV": 1.48, "least_direct_gap_eV": 1.48, "magnetic_order": "none"}, "structure": {"cell": {"a": 5.841, "b": 11.533, "c": 5.598, "beta": 90.17}, "sites": [["Na", "4e", -0.0047, 0.1247, 0.2586], ["As", "4e", 0.438, 0.1444, 0.7415], ["S", "4e", 0.0674, 0.1259, 0.7595], ["S", "4e", 0.4983, 0.6606, 0.1705]], "relaxed_in": "r²SCAN", "starting_structure": "a measured one from the Crystallography Open Database", "before_relaxation": {"space_group": "P2_1/c", "cell": {"a": 5.859, "b": 11.291, "c": 5.569, "beta": 92.95}, "sites": [["Na", "4e", 0.0095, 0.1246, 0.2687], ["As", "4e", 0.4606, 0.1416, 0.7779], ["S", "4e", 0.0922, 0.1242, 0.7753], ["S", "4e", 0.4768, 0.6607, 0.1303]]}}, "measured": ["Measured at an unlisted temperature: a = 5.859 Å, b = 11.291 Å, c = 5.569 Å and β = 92.95° (Palazzi and Jaulmes, Acta Crystallographica B 33, 908, 1977; COD 2107325). The relaxed volume is 2.5% larger. In the measured cell, the relaxed fractional coordinates put every atom within 0.26 Å of its measured place."], "notes_on_the_results": {"notes": ["Relaxed NaAsS₂: space group P2_1/c, 16 atoms in the primitive cell, 23.57 Å³ per atom, 2.85 g/cm³", "Neighbours: Na has 6 S at 2.83 to 3.01 Å [NaS₆ octahedron, angles 74 to 106°]. As has 3 S (1 at 2.18, 1 at 2.33 and 1 at 2.34 Å) [AsS₃ trigonal pyramid]. S1 has 1 As at 2.18 Å and 4 Na (2 at 2.83, 1 at 2.91 and 1 at 2.92 Å). S2 has 2 As at 2.33 and 2.34 Å (105° apart) and 2 Na at 2.94 and 3.01 Å. The shortest Na–Na distance is 3.95 Å.", "DFT ends in this structure both from the starting structure and from a learned potential's guess.", "Formation energy: −0.723 eV per atom, from bcc Na (space group Im-3m), black As (space group Cmce, not its usual form) and orthorhombic S₈ (space group Fddd).", "Magnetism: no moments survive from a start with parallel spins.", "Band gap (r²SCAN): 1.48 eV, direct, at the zone-boundary point k = (0.5, 0, 0). Here k is in the reciprocal axes of the conventional cell."]}, "run_times": {"this_calculation": ["VASP, r²SCAN single point, 2 runs (16 atoms, 16 k-points, spin-polarised, light settings): 3.7 to 4.7 min each on 4 vCPUs (AMD EPYC).", "VASP, r²SCAN single point (16 atoms, 60 k-points): 1.8 min on 16 vCPUs (AMD EPYC).", "The learned potential PET-OMat, finite-difference Hessian to precondition DFT's relaxation, 3 runs (16 atoms): 9 to 11 s each on 4 vCPUs (AMD EPYC), summing to 29 s.", "VASP, r²SCAN relaxation, 3 runs (16 atoms): from 2.8 min (8 k-points, 5 steps) to 6.6 min (16 k-points, 4 steps) on 16 vCPUs, summing to 14 min.", "VASP, r²SCAN single point with band energies (16 atoms, 24 k-points, bands at 82 k-points): 6.7 min on 16 vCPUs (AMD EPYC).", "Together these used 6.6 vCPU-hours."]}}